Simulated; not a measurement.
{"formula": "Sr2Cu(HSeO3)2(SeO3)2", "space_group": "P-1", "property": "magnetic ground state among collinear orders", "method": {"name": "r²SCAN+U (U = 3 eV on Cu)", "program": "dft", "known_error": "It can choose the wrong order, or give one to a crystal that really has none, and on three antiferromagnets of divalent Cu in our tests, r²SCAN with a U made the strongest coupling 1.3 to 1.9 times the measured one. Its competing phases and elements may have used one too. Put on one zero, their energies agreed within 0.13 meV per atom in nine of ten, but about one magnetic run in fifty ended in another state."}, "notes": ["The moments are spins alone, and a site's is that within a sphere whose radius is about 0.4 of its atom's shortest bond.", "A label such as O3 counts that element's sites, in the structure's order.", "In our tests on ten oxides and oxychlorides of divalent Cu, the gap in r²SCAN with a U missed measured ones by 0.4 eV on average, and was from 1.0 too narrow to 0.4 too wide."], "caution": "Some of these results are doubtful; see the notes after them.", "structure": {"cell": {"a": 5.277, "b": 6.988, "c": 9.129, "alpha": 67.13, "beta": 75.51, "gamma": 80.35}, "sites": [["Sr", "2i", 0.1692, 0.192, 0.559], ["Cu", "1a", 0, 0, 0], ["H", "2i", 0.37, 0.5948, 0.2422], ["Se", "2i", 0.1956, 0.5479, 0.7789], ["Se", "2i", 0.3999, 0.0325, 0.1856], ["O", "2i", 0.1265, 0.532, 0.6154], ["O", "2i", 0.1322, 0.7973, 0.757], ["O", "2i", 0.2045, 0.8663, 0.1707], ["O", "2i", 0.3059, 0.1146, 0.8374], ["O", "2i", 0.3357, 0.9614, 0.3884], ["O", "2i", 0.4468, 0.4497, 0.2789]], "relaxed_in": "r²SCAN+U (U = 3 eV on Cu)", "starting_structure": "a calculated one from the Materials Project"}, "values": {"magnetic_order": "antiferromagnetic", "kind_of_order_is_decided_in_this_method": true, "net_moment_μB_per_formula_unit": 0.0, "site_moments_μB": {"Cu": [0.7, -0.7], "O3": [0.06, -0.06], "O4": [0.06, -0.06]}, "list_of_orders": [{"order": "the ground state's order (spins opposed in all of the Cu–Cu pairs at 5.28 Å, none at 6.99 Å and none at 9.09 Å)", "energy_meV_per_magnetic_atom": -12.0}, {"order": "spins opposed in all of the Cu–Cu pairs at 5.28 Å, none at 6.99 Å and all at 9.09 Å", "energy_meV_per_magnetic_atom": -12.0}, {"order": "spins opposed in all of the Cu–Cu pairs at 5.28 Å, all at 6.99 Å and all at 9.09 Å", "energy_meV_per_magnetic_atom": -12.0}, {"order": "spins opposed in all of the Cu–Cu pairs at 5.28 Å, all at 6.99 Å and none at 9.09 Å", "energy_meV_per_magnetic_atom": -12.0}, {"order": "parallel spins", "energy_meV_per_magnetic_atom": 0}]}, "ground_state": {"method": "r²SCAN+U", "program": "dft", "energy_above_hull_meV_per_atom": 0}, "notes_on_the_results": {"notes": ["By their coarse meshes of k-points, the list's energies can be several meV off.", "Learned potentials relaxed some other structures of this formula and put them higher, and DFT didn't calculate them, so one may still be lower.", "Spins are opposed in all of the Cu–Cu pairs at 5.28 Å and in none at 6.99 Å. The spins form alternating (100) layers, 5.1 Å apart.", "This is the lowest state found from nine collinear starts. The list's distances and energies, per Cu, are from rougher runs with fewer k-points, on the structure relaxed from parallel spins. With the full k-points, and relaxed only where that promised a gain, this state lies 12.0 meV per Cu below parallel spins. Relaxing this order promised next to no gain, so its structure is the one to which the parallel start relaxed. The list leaves out further states, from 0.0 up.", "The electrons with a U may settle in several states, and this is the lowest that a search found in this cell."]}}